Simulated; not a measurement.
{"formula": "SrBe2(PO4)2", "space_group": "P2_1/c", "property": "refractive index and optical absorption", "method": {"name": "r²SCAN by independent particles, moved to HSE06's gap, without excitons, local fields, phonons or spin–orbit coupling", "program": "dft", "known_error": "In our tests on 54 crystals with direct gaps over 1.2 eV, it missed the refractive index measured below the gap by 3% on average, while Abbe numbers were about a quarter too high, and absorption near the edge was often only half the measured."}, "notes": ["The onsets share the error of HSE06's gap. In our tests on 19 crystals other than halides to which it gave over 6 eV, HSE06 missed the measured gap, mostly an edge of absorption, by 0.65 eV on average, and was usually too narrow.", "The remaining notes are on the crystal's structure and ground state.", "The gap in r²SCAN is typically 20 to 30% too narrow, by our tests."], "structure": {"cell": {"a": 8, "b": 8.994, "c": 8.414, "beta": 90.13}, "sites": [["Sr", "4e", 0.2443, 0.0877, 0.3906], ["Be", "4e", 0.071, 0.081, 0.7726], ["Be", "4e", 0.4264, 0.693, 0.4366], ["P", "4e", 0.0637, 0.6953, 0.4335], ["P", "4e", 0.4378, 0.0857, 0.7684], ["O", "4e", 0.0095, 0.5879, 0.2997], ["O", "4e", 0.0492, 0.6426, 0.8719], ["O", "4e", 0.0626, 0.1812, 0.9296], ["O", "4e", 0.2392, 0.6617, 0.4914], ["O", "4e", 0.2592, 0.0934, 0.6986], ["O", "4e", 0.4436, 0.1867, 0.9139], ["O", "4e", 0.4438, 0.6385, 0.8649], ["O", "4e", 0.494, 0.5731, 0.3054]], "relaxed_in": "r²SCAN", "starting_structure": "a calculated one from the Materials Project"}, "values": {"refractive_index_at_long_wavelengths": 1.59, "electronic_permittivity": 2.52, "refractive_index_at_589_nm": 1.6, "birefringence_at_long_wavelengths": 0.008, "birefringence_at_589_nm": 0.009, "abbe_number": 90, "onset_of_direct_absorption_at_1_per_μm_eV": 8.84, "onset_above_band_gap_eV": 1.11, "onset_of_direct_absorption_at_10_per_μm_eV": 9.34, "direct_absorption_at_589_nm_per_μm": 0, "efficiency_of_an_ideal_solar_cell_0.5_μm_thick_by_direct_absorption_percent": 0.0}, "ground_state": {"method": "r²SCAN", "program": "dft", "energy_above_hull_meV_per_atom": 0, "magnetic_order": "none"}, "notes_on_the_results": {"notes": ["Every transition is moved up by 1.18 eV, which makes the least direct gap 7.73 eV, as in HSE06. That is also its band gap.", "The transition across r²SCAN's least direct gap, at Γ, is forbidden or nearly so: its Kane energy 2|p|²/m is under 0.01 eV. The first transition at that point whose mean Kane energy is 1 eV or more lies 1.25 eV higher.", "Direct absorption that is under 1 per μm, but can still matter in a thick piece, begins at the least direct gap of 7.73 eV.", "Some polarisation reaches 1 per μm at 8.74 eV, and at 9.00 eV all of them do, a spread of 0.26 eV. The first polarisation lies along c and the last along a, 88° apart.", "Up to 15 eV, the mean ε₂, smoothed by 0.1 eV, has a peak of 3.2 at 12.7 eV."]}, "run_times": {"this_property": ["HSE06 single point with band energies (52 atoms, 12 k-points, bands at 8 k-points): 40 s on 16 vCPUs (AMD EPYC).", "r²SCAN single point with independent-particle optics (52 atoms, 36 k-points, 320 bands, k·p interpolation between the k-points): 78 s on 16 vCPUs (AMD EPYC).", "r²SCAN single point with independent-particle optics (52 atoms, 36 k-points, 1 k-point for the optics, 125 empty bands): 30 s on 16 vCPUs (AMD EPYC).", "Together these used 39 vCPU-minutes."]}}